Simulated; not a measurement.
{"formula": "AgBO2", "space_group": "Cc", "property": "infrared spectrum", "method": {"name": "r²SCAN, from the harmonic vibrations at Γ and the Born charges", "program": "dft", "known_error": "In our tests of r²SCAN on 200 measured infrared and Raman lines of 41 crystals, half of the frequencies were within 1.6% and nine in ten within 7%, soft ones worst, but no intensity was compared with a measurement."}, "notes": ["By symmetry, the optical modes are 10A′ + 11A″, seen in both Raman and infrared spectra.", "Only a few kinds of bond are examined in naming a mode's motion, so it may also stretch others.", "The lines are at their harmonic, transverse frequencies. Stability away from Γ wasn't calculated. Intensities are areas, averaged over directions and for a mole of the formula as it's written. A relative one has the largest as 100. Brackets give the direction of the field that is absorbed. Only the main shares of the kinetic energy are given.", "The remaining notes are on the crystal's structure and ground state.", "r²SCAN puts Cu's and Ag's filled d levels too high, so such a compound's gap is typically 0.8 to 1.5 eV too narrow, and can close."], "caution": "The crystal's structure or ground state is in some doubt; see the notes after the results.", "values": {"infrared_active_lines": 21, "strongest_line_cm-1": 1326, "its_intensity_km_per_mol": 1623, "total_intensity_km_per_mol": 3260, "highest_polar_longitudinal_frequency_cm-1": 1489, "lines": [{"frequency_cm-1": 52, "symmetry": "A′ (⊥ b)", "relative_intensity": 0, "raman_active": true, "kinetic_energy": "Ag 81%"}, {"frequency_cm-1": 76, "symmetry": "A″ (∥ b)", "relative_intensity": 0, "raman_active": true, "kinetic_energy": "Ag 82%"}, {"frequency_cm-1": 81, "symmetry": "A′ (⊥ b)", "relative_intensity": 1, "raman_active": true, "kinetic_energy": "O 54%, Ag 27%, B 19%"}, {"frequency_cm-1": 119, "symmetry": "A″ (∥ b)", "relative_intensity": 0, "raman_active": true, "kinetic_energy": "O 90%"}, {"frequency_cm-1": 135, "symmetry": "A′ (⊥ b)", "relative_intensity": 0, "raman_active": true, "kinetic_energy": "O 65%, Ag 26%"}, {"frequency_cm-1": 145, "symmetry": "A″ (∥ b)", "relative_intensity": 0, "raman_active": true, "kinetic_energy": "Ag 99%"}, {"frequency_cm-1": 227, "symmetry": "A″ (∥ b)", "relative_intensity": 0, "raman_active": true, "kinetic_energy": "O 95%"}, {"frequency_cm-1": 262, "symmetry": "A′ (⊥ b)", "relative_intensity": 1, "raman_active": true, "kinetic_energy": "O 84%"}, {"frequency_cm-1": 308, "symmetry": "A″ (∥ b)", "relative_intensity": 3, "raman_active": true, "kinetic_energy": "O 49%, Ag 40%"}, {"frequency_cm-1": 433, "symmetry": "A′ (⊥ b)", "relative_intensity": 2, "raman_active": true, "kinetic_energy": "O 77%"}, {"frequency_cm-1": 447, "symmetry": "A″ (∥ b)", "relative_intensity": 0, "raman_active": true, "kinetic_energy": "O 92%"}, {"frequency_cm-1": 619, "symmetry": "A′ (⊥ b)", "relative_intensity": 4, "raman_active": true, "kinetic_energy": "O 65%, B 34%"}, {"frequency_cm-1": 634, "symmetry": "A″ (∥ b)", "relative_intensity": 0, "raman_active": true, "kinetic_energy": "B 63%, O 36%"}, {"frequency_cm-1": 682, "symmetry": "A′ (⊥ b)", "relative_intensity": 7, "raman_active": true, "kinetic_energy": "O 50%, B 49%"}, {"frequency_cm-1": 716, "symmetry": "A″ (∥ b)", "relative_intensity": 0, "raman_active": true, "kinetic_energy": "O 64%, B 35%"}, {"frequency_cm-1": 743, "symmetry": "A′ (⊥ b)", "relative_intensity": 4, "raman_active": true, "kinetic_energy": "O 73%, B 27%"}, {"frequency_cm-1": 1083, "symmetry": "A″ (∥ b)", "relative_intensity": 3, "raman_active": true, "kinetic_energy": "O 96%", "motion": "stretches B–O"}, {"frequency_cm-1": 1199, "symmetry": "A′ (⊥ b)", "relative_intensity": 68, "raman_active": true, "kinetic_energy": "B 53%, O 47%", "motion": "stretches B–O"}, {"frequency_cm-1": 1235, "symmetry": "A″ (∥ b)", "relative_intensity": 0, "raman_active": true, "kinetic_energy": "B 91%", "motion": "stretches B–O"}, {"frequency_cm-1": 1326, "symmetry": "A″ (∥ b)", "relative_intensity": 100, "raman_active": true, "kinetic_energy": "B 68%, O 32%", "motion": "stretches B–O"}, {"frequency_cm-1": 1388, "symmetry": "A′ (⊥ b)", "relative_intensity": 7, "raman_active": true, "kinetic_energy": "B 71%, O 29%", "motion": "stretches B–O"}]}, "structure": {"cell": {"a": 4.263, "b": 12.31, "c": 4.413, "beta": 99.51}, "sites": [["Ag", "4a", 0, 0.2405, 0], ["B", "4a", 0.1445, 0.0493, 0.6115], ["O", "4a", 0.0832, 0.0366, 0.2938], ["O", "4a", 0.2612, 0.1445, 0.7315]], "relaxed_in": "r²SCAN", "starting_structure": "a calculated one from the Open Quantum Materials Database"}, "ground_state": {"method": "r²SCAN", "program": "dft", "energy_above_hull_meV_per_atom": 63, "magnetic_order": "none"}, "notes_on_the_results": {"notes": ["The Born charges, as means over directions and each element's atoms, are 1.07 for Ag, 2.30 for B and −1.69 for O. A line's dipole needn't follow from the mean Born charges, since their principal values run from 0.66 to 1.64 for Ag, from 0.55 to 3.48 for B and from −3.13 to −0.51 for O.", "The remaining notes are on the crystal's structure and ground state.", "Another structure of this formula, one from the Materials Project in space group Pbcn, lies 63 meV per atom below the crystal."]}, "run_times": {"this_property": ["r²SCAN DFPT Γ-point phonons, permittivity and Born charges with their ground state (8 atoms, 135 k-points, further k-points of its own for the field's response): 34 s on 16 vCPUs (AMD EPYC)."]}}